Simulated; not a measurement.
{"series": "A film of a tetragonal (P4mm) perovskite-type crystal (001), 17 cation planes thick, ending in BO₂, at the polar bulk's lattice, on SrO-ended SrRuO₃(001) and under Pd(001)", "what_changes": "the film", "about": "These values are gathered from the members' own records, and the series may have further members that aren't given here. A pair of members is compared in the methods that have both. The methods disagree on it if two put it in opposite orders, each by more than any stated margin, and it's otherwise too close to tell if one is within that margin. Signs are counted likewise. A percentage is null where the mean size is within the margin. Agreement between methods doesn't show that they're right.", "quantities": [{"quantity": "the electron barrier at the top electrode, with the polarisation pointing away from it, with HSE06's band edges, in eV", "methods_and_checks": ["Each is a shorted, periodic stack at 0 K, relaxed in r²SCAN+rVV10 in VASP from one domain, with interfaces that the learned potential PET-MAD proposed. The other methods are single points on that structure. The electrodes are strained onto the film, by amounts and in cells that can differ between members. An alloy is one ordered arrangement. A stack with an electrode of pure Fe, Co or Ni has collinear spin, and any other has no spin, even if it's magnetic. A barrier is the distance from the Fermi level to the film's band edge, extrapolated to its outermost cations along the straight line of the electrostatic potential at its middle's atoms, whose slope is the field. In a polar (001) fluorite that line is fitted with a tail from each face, which falls to 31% a plane, so its field is the one that the middle would have without the faces' distortions. The values with HSE06's edges are r²SCAN+rVV10's, moved by HSE06's shift of the edge in the film's bulk, so for one bulk their changes are r²SCAN+rVV10's own. These ideal interfaces miss our marks against measured ones, which are rough, oxidised and full of defects. Our 52 barriers with HSE06's edges are a mean of 0.6 eV (28%) off, counting three that we couldn't calculate as wholly wrong, and their changes between electrodes 0.47 eV (94%), with 71% of signs right. In GaN the Fermi level always came out too near the valence band, by up to 1.2 eV. In our own tests, HSE06 in the whole stack differed from its edges alone by a mean of 0.15 eV, and by up to 0.7 (25%). An electrode twice as thick moved two stacks' barriers by up to 0.07 eV (3%), and Quantum ESPRESSO matched VASP's PBEsol barriers to a mean of 0.01 eV (under 1%). Faces of nearly the same energy can have very different barriers, and the search can miss a lower one. Between HfO₂, Hf₀.₅Zr₀.₅O₂ and ZrO₂ on one electrode, beyond the usual shift between those films, 30% of the barriers differed by over 0.25 eV (14% of their mean), and the worst by 2.5 eV, which can reverse the change on switching. So such a difference may come from the face that was found, and not from the film or electrode."], "members": [{"member": "BaTiO₃", "note": "Its cell has 16 Å², with an electrode strained by up to 2%. Polarised upwards: Its polarisation reversed. It has doubts on spin and carriers that may spill into the film in r²SCAN+rVV10.", "HSE06's edges on r²SCAN+rVV10's line-up": 0.9}, {"member": "PbTiO₃", "note": "Its cell has 15 Å², with an electrode strained by up to 1%. It has doubts on the k-mesh, spin and carriers that may spill into the film in r²SCAN+rVV10. ", "HSE06's edges on r²SCAN+rVV10's line-up": 1.45}]}, {"quantity": "the electron barrier at the top electrode, with the polarisation pointing away from it, in eV", "methods_and_checks": ["Each is a shorted, periodic stack at 0 K, relaxed in r²SCAN+rVV10 in VASP from one domain, with interfaces that the learned potential PET-MAD proposed. The other methods are single points on that structure. The electrodes are strained onto the film, by amounts and in cells that can differ between members. An alloy is one ordered arrangement. A stack with an electrode of pure Fe, Co or Ni has collinear spin, and any other has no spin, even if it's magnetic. A barrier is the distance from the Fermi level to the film's band edge, extrapolated to its outermost cations along the straight line of the electrostatic potential at its middle's atoms, whose slope is the field. In a polar (001) fluorite that line is fitted with a tail from each face, which falls to 31% a plane, so its field is the one that the middle would have without the faces' distortions. These ideal interfaces miss our marks against measured ones, which are rough, oxidised and full of defects. Our 52 barriers with HSE06's edges are a mean of 0.6 eV (28%) off, counting three that we couldn't calculate as wholly wrong, and their changes between electrodes 0.47 eV (94%), with 71% of signs right. In GaN the Fermi level always came out too near the valence band, by up to 1.2 eV. In our own tests, HSE06 in the whole stack differed from its edges alone by a mean of 0.15 eV, and by up to 0.7 (25%). An electrode twice as thick moved two stacks' barriers by up to 0.07 eV (3%), and Quantum ESPRESSO matched VASP's PBEsol barriers to a mean of 0.01 eV (under 1%). Faces of nearly the same energy can have very different barriers, and the search can miss a lower one. Between HfO₂, Hf₀.₅Zr₀.₅O₂ and ZrO₂ on one electrode, beyond the usual shift between those films, 30% of the barriers differed by over 0.25 eV (14% of their mean), and the worst by 2.5 eV, which can reverse the change on switching. So such a difference may come from the face that was found, and not from the film or electrode."], "members": [{"member": "BaTiO₃", "note": "Its cell has 16 Å², with an electrode strained by up to 2%. Polarised upwards: Its polarisation reversed. It has doubts on spin and carriers that may spill into the film in r²SCAN+rVV10.", "r²SCAN+rVV10": 0.5, "PBEsol": 0.38, "LDA": 0.34, "RPBE": 0.41, "TASK": 0.66}, {"member": "PbTiO₃", "note": "Its cell has 15 Å², with an electrode strained by up to 1%. It has doubts on the k-mesh, spin and carriers that may spill into the film in r²SCAN+rVV10. ", "r²SCAN+rVV10": 0.93, "PBEsol": 0.75, "LDA": 0.71, "RPBE": 0.79, "TASK": 1.15}], "agreement": {"margin": 0.05, "all methods": {"on_each_member's_sign": {"agree": 2, "disagree": 0}, "on_each_pair's_order": {"agree": 1, "disagree": 0}}, "PBEsol against r²SCAN+rVV10": {"on_each_member's_sign": {"agree": 2, "disagree": 0}, "on_each_pair's_order": {"agree": 1, "disagree": 0}, "mean_difference": -0.15, "mean_absolute_difference_as_percent_of_the_mean_size": 21.0, "mean_absolute_difference_in_changes_between_members_as_percent_of_their_mean_size": 14.0}, "LDA against r²SCAN+rVV10": {"on_each_member's_sign": {"agree": 2, "disagree": 0}, "on_each_pair's_order": {"agree": 1, "disagree": 0}, "mean_difference": -0.19, "mean_absolute_difference_as_percent_of_the_mean_size": 26.6, "mean_absolute_difference_in_changes_between_members_as_percent_of_their_mean_size": 14.0}, "RPBE against r²SCAN+rVV10": {"on_each_member's_sign": {"agree": 2, "disagree": 0}, "on_each_pair's_order": {"agree": 1, "disagree": 0}, "mean_difference": -0.115, "mean_absolute_difference_as_percent_of_the_mean_size": 16.1, "mean_absolute_difference_in_changes_between_members_as_percent_of_their_mean_size": 11.6}, "TASK against r²SCAN+rVV10": {"on_each_member's_sign": {"agree": 2, "disagree": 0}, "on_each_pair's_order": {"agree": 1, "disagree": 0}, "mean_difference": 0.19, "mean_absolute_difference_as_percent_of_the_mean_size": 26.6, "mean_absolute_difference_in_changes_between_members_as_percent_of_their_mean_size": 14.0}}}, {"quantity": "the upward polarisation in the film's middle, as a share of the bulk's at the same strain, after relaxing from the upward state", "methods_and_checks": ["Each is a shorted, periodic stack at 0 K, relaxed in r²SCAN+rVV10 in VASP from one domain, with interfaces that the learned potential PET-MAD proposed. The other methods are single points on that structure. The electrodes are strained onto the film, by amounts and in cells that can differ between members. An alloy is one ordered arrangement. A stack with an electrode of pure Fe, Co or Ni has collinear spin, and any other has no spin, even if it's magnetic. The barriers' changes on switching also miss our mark. Eight are a mean of 0.7 eV (130%) from measured ones, which is worse than guessing no change. SrRuO₃'s screening length on BaTiO₃ is 2.1 and 3.4 times two measured ones. An electrode twice as thick moved two stacks' changes by 0.05 eV (14 and 10%). Faces of nearly the same energy can have very different barriers, and the search can miss a lower one. Between HfO₂, Hf₀.₅Zr₀.₅O₂ and ZrO₂ on one electrode, beyond the usual shift between those films, 30% of the barriers differed by over 0.25 eV (14% of their mean), and the worst by 2.5 eV, which can reverse the change on switching. So such a difference may come from the face that was found, and not from the film or electrode."], "members": [{"member": "BaTiO₃", "note": "Its cell has 16 Å², with an electrode strained by up to 2%. Polarised upwards: Its polarisation reversed. It has doubts on spin and carriers that may spill into the film in r²SCAN+rVV10.", "r²SCAN+rVV10": -0.9}, {"member": "PbTiO₃", "note": "Its cell has 15 Å², with an electrode strained by up to 1%. It has doubts on the k-mesh, spin and carriers that may spill into the film in r²SCAN+rVV10. ", "r²SCAN+rVV10": 0.47}]}, {"quantity": "the downward polarisation in the film's middle, as a share of the bulk's at the same strain, after relaxing from the downward state", "methods_and_checks": ["Each is a shorted, periodic stack at 0 K, relaxed in r²SCAN+rVV10 in VASP from one domain, with interfaces that the learned potential PET-MAD proposed. The other methods are single points on that structure. The electrodes are strained onto the film, by amounts and in cells that can differ between members. An alloy is one ordered arrangement. A stack with an electrode of pure Fe, Co or Ni has collinear spin, and any other has no spin, even if it's magnetic. The barriers' changes on switching also miss our mark. Eight are a mean of 0.7 eV (130%) from measured ones, which is worse than guessing no change. SrRuO₃'s screening length on BaTiO₃ is 2.1 and 3.4 times two measured ones. An electrode twice as thick moved two stacks' changes by 0.05 eV (14 and 10%). Faces of nearly the same energy can have very different barriers, and the search can miss a lower one. Between HfO₂, Hf₀.₅Zr₀.₅O₂ and ZrO₂ on one electrode, beyond the usual shift between those films, 30% of the barriers differed by over 0.25 eV (14% of their mean), and the worst by 2.5 eV, which can reverse the change on switching. So such a difference may come from the face that was found, and not from the film or electrode."], "members": [{"member": "BaTiO₃", "note": "Its cell has 16 Å², with an electrode strained by up to 2%. Polarised upwards: Its polarisation reversed. It has doubts on spin and carriers that may spill into the film in r²SCAN+rVV10.", "r²SCAN+rVV10": 0.91}, {"member": "PbTiO₃", "note": "Its cell has 15 Å², with an electrode strained by up to 1%. It has doubts on the k-mesh, spin and carriers that may spill into the film in r²SCAN+rVV10. ", "r²SCAN+rVV10": 0.72}]}]}